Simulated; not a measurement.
{"formula": "NiP3O9", "space_group": "Pccn", "property": "magnetic ground state among collinear orders", "method": {"name": "r²SCAN+U (U = 2.4 eV on Ni)", "program": "dft", "known_error": "On oxides and halides with a U in our tests, it told rightly whether a magnet has a net moment or is an antiferromagnet in 158 of 184, missed measured ordered moments by 0.3 μB on average, and gave an order to 10 of 11 that really have none. Its competing phases and elements may have used any of our builds. Put on one zero, their energies agreed within 0.13 meV per atom in nine of ten, but about one magnetic run in fifty ended in another state."}, "notes": ["The moments are spins alone, and a site's is that within a sphere whose radius is about 0.4 of its atom's shortest bond.", "A label such as O3 counts that element's sites, in the structure's order.", "In our tests on oxides, the gap in r²SCAN with a U missed measured ones by 0.5 eV on average, and was about as often too wide as too narrow."], "caution": "Some of these results are doubtful; see the notes after them.", "values": {"magnetic_order": "antiferromagnetic", "kind_of_order_is_decided_in_this_method": true, "net_moment_μB_per_formula_unit": 0.0, "site_moments_μB": {"Ni": [1.15, -1.15], "O3": [0.05, -0.05], "O4": [0.04, -0.04], "O5": [0.07, -0.07]}, "list_of_orders": [{"order": "the ground state's order (spins opposed in all of the Ni–Ni pairs at 5.68 Å, none at 6.13 Å and none at 6.33 Å)", "energy_meV_per_magnetic_atom": -4.3}, {"order": "spins opposed in half of the Ni–Ni pairs at 5.68 Å, none at 6.13 Å and none at 6.33 Å", "energy_meV_per_magnetic_atom": -2.1}, {"order": "spins opposed in half of the Ni–Ni pairs at 5.68 Å, half at 6.13 Å and all at 6.33 Å", "energy_meV_per_magnetic_atom": -2.0}, {"order": "parallel spins", "energy_meV_per_magnetic_atom": 0}]}, "structure": {"cell": {"a": 6.326, "b": 10.496, "c": 9.435}, "sites": [["Ni", "4a", 0, 0, 0], ["P", "4c", 0.25, 0.25, 0.075], ["P", "8e", 0.1362, 0.6329, 0.7872], ["O", "4d", 0.25, 0.75, 0.2092], ["O", "8e", 0.0916, 0.1908, 0.6846], ["O", "8e", 0.1135, 0.5243, 0.6844], ["O", "8e", 0.1507, 0.1523, 0.9809], ["O", "8e", 0.2425, 0.6004, 0.9221]], "relaxed_in": "r²SCAN+U (U = 2.4 eV on Ni)", "starting_structure": "a calculated one from the Alexandria database"}, "ground_state": {"method": "r²SCAN+U", "program": "dft", "energy_above_hull_meV_per_atom": 48}, "notes_on_the_results": {"notes": ["By their coarse meshes of k-points, the list's energies can be several meV off.", "Spins are opposed in all of the Ni–Ni pairs at 5.68 Å and in none at 6.13 Å. The spins form alternating (001) layers, 4.7 Å apart.", "This is the lowest state found from 15 collinear starts. The list's distances and energies, per Ni, are from rougher runs with fewer k-points, on the structure relaxed from parallel spins. With the full k-points, and relaxed only where that promised a gain, this state lies 4.3 meV per Ni below parallel spins. Relaxing this order promised next to no gain, so its structure is the one to which the parallel start relaxed. The list leaves out further states, from +3.5 up.", "The electrons with a U may settle in several states, and this is the lowest that a search found in this cell."]}}